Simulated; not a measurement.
{"material": "amorphous Al₂Ba₂O₅ on monolayer MoS₂", "family": "amorphous insulators on monolayer channels", "design": {"channel": "MoS2", "host": "Al", "guest": "Ba", "share": 0.5, "nitrogen": 0}, "what": "one periodic stack of amorphous Al₂Ba₂O₅ and monolayer MoS₂, with two interfaces", "formula": "Al26Ba26Mo12H8O69S24", "method": "A stack is periodic, with one perfect trigonal prismatic sheet of 12 formula units between the two faces of a film of the insulator. The film was melted and quenched alone by the learned potential PET-MAD, with every mass set to 25 u, and four hydrogens on each face, which extra anions balance (two H₂O in an oxide). Restraints kept it within 21 Å, the anions apart, and each hydrogen on an anion near its face. That potential, with D3's dispersion, laid the sheet on the film and set the stack's height. Then r²SCAN+rVV10 relaxed its atoms for up to about eight steps at Γ, and r²SCAN at one other k-point lined up the sheet and the film's middle by the potentials at their atoms. The insulator's edges are medians over 6 cells of the glass alone, which PET-MAD quenched and r²SCAN relaxed. They are from PBE0 with 1/ε∞ of exact exchange, in one snapshot of PET-MAD's zero-point and 300 K vibrations. The sheet is cut from the 2H crystal, as r²SCAN+rVV10 relaxes that. Its edges are the free sheet's in HSE06, each moved as spin–orbit coupling moves r²SCAN's. The code is our DFT code, but for the crystal, the spin–orbit shifts and the glass's ε∞, which are VASP's.", "check_against_measurements": {"summary": "This method failed its check, against 20 barriers for holes by photoemission on MoS₂ and WS₂ of one or more layers. A change of insulator was 1.31 eV off (root mean square), where 0.5 was allowed and predicting no change gives 1.28. The values were 1.0 eV off, and the worst, one each of TiO₂ and ZnO, 2.5 eV. Three changes of channel on silica were 0.95 eV off, against 0.57. Six conduction edges by internal photoemission were from 0.4 eV too low to 1.4 eV too high. These figures are from before hydrogen was tethered to the anions in the melt. The channel's gap, which the barrier for electrons subtracts, is unchecked, as are the density, the permittivity and the bonds.", "properties": {}}, "caveats": ["The barriers rest on the dipoles of the film's faces, which the potential and the assumed amount of hydrogen set, and the standard errors leave that out. The potential feels no long-range field, and nothing keeps a film unpolarised. So a stack's barriers are for the film's middle, between faces whose own can differ by 2 eV. An insulator that is grown on a sheet may meet it quite differently, and its screening of the sheet's gap isn't included.", "A stack has a gap if r²SCAN gives it over 0.3 eV at its one k-point. The others are averaged in, and the mean is unsound if they are the majority.", "By our own rule, a cell is partly crystallised if its cations' strongest Bragg peak is over half a perfect crystal's. Glassy ones have 0.15 to 0.4 of it, and some lie between.", "The hybrid's gaps of these glasses can miss those of real films by about 2 eV either way. Silica's is 9.9 eV against a measured 8.9 (Afanas'ev and Stesmans, 2000).", "The quick quench leaves defects in some films, such as molecules of water, or silicon with under four anions."], "against_photoemission": "This very pair wasn't compared. In the check's Al₂O₃ on monolayer MoS₂, the insulator's conduction edge over the channel's valence edge is 0.31 eV above one group's measured value, and the barrier for holes is 0.61 eV below one group's measured value. In the check's Al₂O₃ on multilayer MoS₂, the barrier for holes is within 0.1 eV of the median of 2 series of measurements (whose values span 0.0 eV). In the check's Al₀.₅₇Hf₀.₄₃O₁.₇₂ on multilayer MoS₂, the barrier for holes is 0.18 eV below one group's measured value. In the check's Al₀.₇₁Hf₀.₂₉O₁.₆₅ on multilayer MoS₂, the barrier for holes is 0.25 eV below one group's measured value. This design may miss by another amount.", "this_stack": {"electron_barrier_ev": null, "hole_barrier_ev": null, "r2scan_gap_at_one_k_point_ev": 0.106}, "mean_of_all_stacks": {"electron_barrier_ev": null, "hole_barrier_ev": null, "percent_with_a_gap": 31.25}, "partly_crystallised": false, "strongest_bragg_peak_of_the_cations": 0.196, "closest_pair_across_without_hydrogen": {"atoms": "S–O", "angstrom": 3.11}, "hydrogens_on_no_anion": 0, "oxygens_with_two_or_more_hydrogens": 0, "quench_ps": 15.3, "structure_from_learned_potential": {"lattice_angstrom": [[11.0, 0.0, 0.0], [-5.5, 9.526, 0.0], [0.0, 0.0, 27.828]], "sites_fractional": [["Mo", 0.1828, 0.6774, 0.0644], ["S", 0.8476, 0.3428, 0.0084], ["S", 0.8491, 0.3439, 0.1203], ["Mo", 0.3495, 0.0092, 0.0641], ["S", 0.0164, 0.6757, 0.0082], ["S", 0.0156, 0.6772, 0.1199], ["Mo", 0.1829, 0.1748, 0.0632], ["S", 0.8479, 0.8416, 0.0081], ["S", 0.8498, 0.843, 0.1199], ["Mo", 0.3495, 0.51, 0.0643], ["S", 0.0141, 0.1761, 0.0085], ["S", 0.0159, 0.1763, 0.1183], ["Mo", 0.5149, 0.8445, 0.0656], ["S", 0.1827, 0.5109, 0.0084], ["S", 0.1822, 0.5103, 0.1199], ["Mo", 0.5181, 0.3424, 0.0642], ["S", 0.1825, 0.0084, 0.0077], ["S", 0.1809, 0.0087, 0.119], ["Mo", 0.6832, 0.6759, 0.0648], ["S", 0.3513, 0.3425, 0.0087], ["S", 0.3505, 0.3422, 0.1188], ["Mo", 0.8464, 0.0076, 0.0642], ["S", 0.5185, 0.681, 0.0106], ["S", 0.5159, 0.6759, 0.1208], ["Mo", 0.6815, 0.1762, 0.0648], ["S", 0.3496, 0.8424, 0.0088], ["S", 0.3477, 0.8431, 0.1207], ["Mo", 0.8487, 0.5098, 0.0642], ["S", 0.5166, 0.1758, 0.0084], ["S", 0.5152, 0.1761, 0.1204], ["Mo", 0.0155, 0.8421, 0.0635], ["S", 0.6826, 0.5101, 0.0085], ["S", 0.6831, 0.5101, 0.12], ["Mo", 0.0148, 0.3443, 0.0638], ["S", 0.6802, 0.0094, 0.009], ["S", 0.6822, 0.0101, 0.121], ["Al", 0.3707, 0.6845, 0.821], ["O", 0.8972, 0.2703, 0.5055], ["Ba", 0.8182, 0.3185, 0.6085], ["Ba", 0.9804, 0.0684, 0.8918], ["O", 0.1736, 0.8708, 0.6037], ["O", 0.531, 0.6924, 0.8306], ["Ba", 0.5786, 0.4162, 0.4349], ["O", 0.3048, 0.5281, 0.3644], ["O", 0.6597, 0.5684, 0.5915], ["Ba", 0.9185, 0.7906, 0.6373], ["Al", 0.9262, 0.5426, 0.3994], ["O", 0.0, 0.5554, 0.4587], ["O", 0.359, 0.0427, 0.5244], ["O", 0.0813, 0.8265, 0.5028], ["Ba", 0.3604, 0.2703, 0.5539], ["Al", 0.7644, 0.2628, 0.7338], ["O", 0.8966, 0.7124, 0.3051], ["Al", 0.2276, 0.1426, 0.6922], ["O", 0.2691, 0.7451, 0.5395], ["O", 0.7533, 0.8322, 0.365], ["O", 0.1002, 0.3553, 0.4316], ["Al", 0.5827, 0.5772, 0.2688], ["Ba", 0.0138, 0.2905, 0.3385], ["Ba", 0.6704, 0.5671, 0.8067], ["Al", 0.8639, 0.1544, 0.7888], ["O", 0.4842, 0.3447, 0.8607], ["O", 0.1355, 0.469, 0.2756], ["Ba", 0.3015, 0.9745, 0.4291], ["O", 0.5656, 0.6744, 0.6598], ["O", 0.8341, 0.685, 0.7314], ["O", 0.3345, 0.3818, 0.4554], ["O", 0.5678, 0.1814, 0.4161], ["Al", 0.1603, 0.2236, 0.4457], ["Ba", 0.3188, 0.4918, 0.6848], ["O", 0.1914, 0.3063, 0.9069], ["Al", 0.7682, 0.6838, 0.3493], ["O", 0.6912, 0.7484, 0.2493], ["O", 0.91, 0.1307, 0.2315], ["O", 0.1924, 0.0716, 0.8485], ["O", 0.1037, 0.1714, 0.5054], ["Ba", 0.1868, 0.3178, 0.22], ["O", 0.8161, 0.0178, 0.6726], ["O", 0.1629, 0.4445, 0.5458], ["Al", 0.0352, 0.2645, 0.5377], ["O", 0.7487, 0.0816, 0.3649], ["Ba", 0.627, 0.834, 0.7301], ["O", 0.0461, 0.6051, 0.3534], ["Ba", 0.43, 0.0136, 0.6487], ["O", 0.9825, 0.0706, 0.4123], ["Al", 0.7835, 0.0177, 0.6106], ["O", 0.2623, 0.5954, 0.8698], ["O", 0.6542, 0.2292, 0.6859], ["Al", 0.0891, 0.0427, 0.3687], ["O", 0.6259, 0.3371, 0.5361], ["O", 0.9428, 0.1609, 0.5871], ["O", 0.3058, 0.0778, 0.7325], ["Al", 0.9131, 0.5801, 0.7258], ["Ba", 0.6721, 0.9495, 0.2757], ["Al", 0.9684, 0.1068, 0.7099], ["Ba", 0.4277, 0.5404, 0.9092], ["Ba", 0.6017, 0.4361, 0.6782], ["O", 0.9512, 0.2351, 0.841], ["O", 0.1663, 0.8151, 0.2786], ["Ba", 0.018, 0.5057, 0.8324], ["Al", 0.7323, 0.5147, 0.5472], ["O", 0.1541, 0.2428, 0.7177], ["O", 0.9215, 0.2505, 0.7325], ["Ba", 0.99, 0.9199, 0.2445], ["O", 0.3307, 0.7598, 0.6897], ["O", 0.0815, 0.6753, 0.7523], ["Al", 0.9619, 0.648, 0.5029], ["O", 0.0732, 0.1005, 0.3127], ["Ba", 0.485, 0.7985, 0.3887], ["O", 0.8091, 0.4268, 0.761], ["Al", 0.3055, 0.5639, 0.3005], ["O", 0.4023, 0.9675, 0.3437], ["O", 0.9131, 0.5619, 0.5596], ["O", 0.7877, 0.6226, 0.4955], ["O", 0.3955, 0.7468, 0.2963], ["O", 0.0875, 0.885, 0.3734], ["O", 0.3984, 0.5004, 0.2662], ["O", 0.7446, 0.8548, 0.5844], ["O", 0.8967, 0.0203, 0.7704], ["O", 0.8106, 0.6033, 0.3965], ["O", 0.6935, 0.1298, 0.7806], ["O", 0.0502, 0.0025, 0.6889], ["Al", 0.0622, 0.7609, 0.3302], ["O", 0.914, 0.5399, 0.6659], ["Al", 0.3099, 0.6127, 0.525], ["Al", 0.6992, 0.2105, 0.3751], ["O", 0.2388, 0.1606, 0.4026], ["O", 0.3397, 0.6369, 0.4615], ["Ba", 0.4512, 0.1007, 0.8007], ["O", 0.271, 0.1395, 0.2285], ["O", 0.699, 0.9362, 0.4521], ["O", 0.2672, 0.5742, 0.7707], ["Ba", 0.1451, 0.6329, 0.6183], ["O", 0.7142, 0.2854, 0.3183], ["O", 0.6072, 0.5454, 0.3295], ["Ba", 0.6146, 0.0892, 0.507], ["O", 0.4565, 0.9946, 0.2452], ["Ba", 0.0541, 0.8959, 0.7757], ["Al", 0.5934, 0.6863, 0.5975], ["Al", 0.2573, 0.7207, 0.7462], ["Ba", 0.2563, 0.3324, 0.8014], ["O", 0.3433, 0.2365, 0.6454], ["Ba", 0.4507, 0.2226, 0.3029], ["Ba", 0.8846, 0.4839, 0.267], ["O", 0.3662, 0.8311, 0.7942], ["O", 0.6491, 0.054, 0.5976], ["Al", 0.7999, 0.9825, 0.4004], ["Al", 0.282, 0.4894, 0.426], ["Al", 0.342, 0.872, 0.2905], ["O", 0.4442, 0.6263, 0.5623], ["Ba", 0.8745, 0.9, 0.5015], ["O", 0.4662, 0.4512, 0.7478], ["O", 0.9238, 0.6896, 0.853], ["Al", 0.225, 0.8796, 0.5435], ["O", 0.622, 0.4509, 0.2387], ["Al", 0.964, 0.3772, 0.4567], ["O", 0.8552, 0.3538, 0.4053], ["H", 0.4245, 0.9735, 0.2126], ["H", 0.3193, 0.1155, 0.205], ["H", 0.6037, 0.4425, 0.2048], ["H", 0.8728, 0.1413, 0.2015], ["H", 0.1461, 0.3615, 0.9027], ["H", 0.2619, 0.1402, 0.87], ["H", 0.9553, 0.7213, 0.8852], ["H", 0.4991, 0.3121, 0.891]]}, "structure_after_r2scan": {"lattice_angstrom": [[11.0, 0.0, 0.0], [-5.5, 9.526, 0.0], [0.0, 0.0, 27.828]], "sites_fractional": [["Mo", 0.1907, 0.7019, 0.0683], ["S", 0.8566, 0.3694, 0.0119], ["S", 0.8587, 0.37, 0.1243], ["Mo", 0.3571, 0.0363, 0.0686], ["S", 0.0243, 0.7021, 0.012], ["S", 0.0242, 0.7032, 0.1243], ["Mo", 0.1907, 0.2014, 0.0678], ["S", 0.8563, 0.8683, 0.0119], ["S", 0.8574, 0.8694, 0.1242], ["Mo", 0.3575, 0.5361, 0.0683], ["S", 0.0229, 0.2013, 0.0119], ["S", 0.0232, 0.2026, 0.1225], ["Mo", 0.5237, 0.8695, 0.0689], ["S", 0.1919, 0.5367, 0.0116], ["S", 0.1903, 0.5349, 0.1243], ["Mo", 0.5254, 0.3694, 0.0694], ["S", 0.1913, 0.0356, 0.0116], ["S", 0.1895, 0.0353, 0.1244], ["Mo", 0.6905, 0.7021, 0.0688], ["S", 0.3592, 0.3683, 0.013], ["S", 0.3574, 0.3692, 0.1244], ["Mo", 0.8558, 0.0348, 0.0681], ["S", 0.5252, 0.705, 0.0134], ["S", 0.5241, 0.7022, 0.1253], ["Mo", 0.691, 0.2028, 0.0684], ["S", 0.3575, 0.8696, 0.0125], ["S", 0.3559, 0.8686, 0.1244], ["Mo", 0.8574, 0.5364, 0.0682], ["S", 0.5244, 0.2032, 0.0127], ["S", 0.5245, 0.202, 0.1252], ["Mo", 0.0243, 0.8694, 0.0676], ["S", 0.6899, 0.5355, 0.0124], ["S", 0.6923, 0.5372, 0.125], ["Mo", 0.0246, 0.3702, 0.0674], ["S", 0.6894, 0.0356, 0.0123], ["S", 0.6904, 0.0358, 0.1247], ["Al", 0.3754, 0.6829, 0.8209], ["O", 0.8957, 0.2634, 0.5049], ["Ba", 0.8201, 0.3122, 0.6087], ["Ba", 0.0009, 0.0878, 0.8938], ["O", 0.1827, 0.8678, 0.6021], ["O", 0.5339, 0.686, 0.8301], ["Ba", 0.5745, 0.4005, 0.4443], ["O", 0.2919, 0.5148, 0.36], ["O", 0.6745, 0.5711, 0.5921], ["Ba", 0.9284, 0.7937, 0.6351], ["Al", 0.9077, 0.5247, 0.3976], ["O", 0.9927, 0.5448, 0.4553], ["O", 0.3594, 0.0369, 0.5209], ["O", 0.0852, 0.8177, 0.5013], ["Ba", 0.3526, 0.2561, 0.5545], ["Al", 0.7703, 0.2645, 0.7345], ["O", 0.8741, 0.6911, 0.3028], ["Al", 0.2354, 0.1432, 0.6932], ["O", 0.2775, 0.7396, 0.5381], ["O", 0.7359, 0.8146, 0.3606], ["O", 0.0924, 0.3438, 0.4286], ["Al", 0.5668, 0.5629, 0.2627], ["Ba", 0.998, 0.2801, 0.3386], ["Ba", 0.6817, 0.5643, 0.8065], ["Al", 0.8741, 0.155, 0.7878], ["O", 0.4871, 0.3487, 0.8626], ["O", 0.1183, 0.4473, 0.2724], ["Ba", 0.2873, 0.9623, 0.4274], ["O", 0.5633, 0.6682, 0.6555], ["O", 0.8371, 0.6871, 0.731], ["O", 0.3283, 0.369, 0.45], ["O", 0.5532, 0.1655, 0.415], ["Al", 0.1543, 0.2131, 0.4419], ["Ba", 0.32, 0.4896, 0.682], ["O", 0.1985, 0.3243, 0.9167], ["Al", 0.7453, 0.6614, 0.3473], ["O", 0.6749, 0.7366, 0.2434], ["O", 0.8856, 0.1024, 0.2283], ["O", 0.2022, 0.0794, 0.8509], ["O", 0.0983, 0.1611, 0.5017], ["Ba", 0.1704, 0.2749, 0.228], ["O", 0.8238, 0.0086, 0.6708], ["O", 0.1686, 0.4365, 0.5441], ["Al", 0.0361, 0.2583, 0.5357], ["O", 0.7322, 0.0643, 0.3625], ["Ba", 0.6384, 0.8176, 0.7279], ["O", 0.0232, 0.5852, 0.3499], ["Ba", 0.4358, 0.0094, 0.6493], ["O", 0.9703, 0.059, 0.4064], ["Al", 0.7892, 0.0131, 0.6093], ["O", 0.2711, 0.5971, 0.8712], ["O", 0.6569, 0.2266, 0.6873], ["Al", 0.0777, 0.0304, 0.3637], ["O", 0.6249, 0.3338, 0.5363], ["O", 0.9483, 0.1586, 0.5865], ["O", 0.3138, 0.0847, 0.7356], ["Al", 0.9183, 0.5841, 0.7248], ["Ba", 0.6464, 0.9381, 0.2751], ["Al", 0.974, 0.1035, 0.7089], ["Ba", 0.4424, 0.5498, 0.9096], ["Ba", 0.6081, 0.4361, 0.6765], ["O", 0.9734, 0.2413, 0.8379], ["O", 0.1441, 0.8006, 0.2757], ["Ba", 0.0266, 0.5067, 0.8303], ["Al", 0.7386, 0.5106, 0.5475], ["O", 0.16, 0.2422, 0.7181], ["O", 0.9236, 0.2462, 0.7301], ["Ba", 0.9513, 0.8882, 0.2435], ["O", 0.3357, 0.7555, 0.6893], ["O", 0.0872, 0.6781, 0.7511], ["Al", 0.9648, 0.6397, 0.5014], ["O", 0.0701, 0.0909, 0.3065], ["Ba", 0.4694, 0.7892, 0.3871], ["O", 0.8172, 0.4309, 0.7606], ["Al", 0.2894, 0.55, 0.2964], ["O", 0.3858, 0.9552, 0.3405], ["O", 0.9189, 0.5536, 0.558], ["O", 0.7915, 0.6159, 0.495], ["O", 0.3745, 0.733, 0.2924], ["O", 0.0685, 0.8691, 0.3699], ["O", 0.3834, 0.49, 0.2606], ["O", 0.7504, 0.852, 0.5818], ["O", 0.9012, 0.0179, 0.7691], ["O", 0.7859, 0.5781, 0.3939], ["O", 0.7062, 0.1397, 0.7841], ["O", 0.0599, 0.001, 0.6892], ["Al", 0.0413, 0.7428, 0.3277], ["O", 0.9163, 0.5415, 0.665], ["Al", 0.3137, 0.604, 0.5222], ["Al", 0.6857, 0.1944, 0.3749], ["O", 0.2276, 0.1465, 0.3976], ["O", 0.3314, 0.6237, 0.4581], ["Ba", 0.4593, 0.0957, 0.8026], ["O", 0.343, 0.1867, 0.2216], ["O", 0.6896, 0.9201, 0.4493], ["O", 0.2681, 0.5715, 0.7714], ["Ba", 0.1472, 0.6275, 0.6171], ["O", 0.6986, 0.2706, 0.3184], ["O", 0.589, 0.5288, 0.3233], ["Ba", 0.6112, 0.0735, 0.5064], ["O", 0.4286, 0.975, 0.2401], ["Ba", 0.0612, 0.8982, 0.7764], ["Al", 0.5996, 0.6823, 0.5939], ["Al", 0.2624, 0.7192, 0.7456], ["Ba", 0.2689, 0.3355, 0.8001], ["O", 0.3495, 0.2358, 0.6459], ["Ba", 0.4441, 0.2326, 0.3138], ["Ba", 0.8605, 0.4624, 0.2652], ["O", 0.3695, 0.8288, 0.7944], ["O", 0.6533, 0.0486, 0.5973], ["Al", 0.7864, 0.9651, 0.3969], ["Al", 0.275, 0.4774, 0.4219], ["Al", 0.3205, 0.8588, 0.2881], ["O", 0.4564, 0.6199, 0.5555], ["Ba", 0.8726, 0.8904, 0.4983], ["O", 0.4785, 0.4635, 0.7461], ["O", 0.9307, 0.6929, 0.8531], ["Al", 0.2307, 0.8728, 0.5417], ["O", 0.6109, 0.4417, 0.2327], ["Al", 0.9581, 0.3667, 0.4551], ["O", 0.8419, 0.3365, 0.4052], ["H", 0.4062, 0.93, 0.2091], ["H", 0.3543, 0.1056, 0.2208], ["H", 0.5286, 0.3657, 0.217], ["H", 0.8464, 0.1211, 0.2001], ["H", 0.1633, 0.3851, 0.9063], ["H", 0.2803, 0.151, 0.8692], ["H", 0.9822, 0.7354, 0.8821], ["H", 0.5041, 0.3126, 0.8919]]}, "definitions": "The barrier for holes is the channel's valence edge less the insulator's, and that for electrons is the insulator's conduction edge less the channel's. By our own rule, the glass's valence edge passes over one filled level for every 20 anions, which in oxides usually puts it 0.2 to 0.7 eV under the highest, and with nitrogen can put it further. Its conduction edge passes over up to as many empty levels that are spread over fewer than ten atoms.", "notes_on_the_results": {"why_null": "Most of this design's stacks have no gap, so charge can cross their interfaces and pin the line-up. The mean barriers are left null, as are those of each stack with no gap."}, "run_times": ["r²SCAN and HSE06 on the channel in our DFT code, 2 runs (3 to 12 atoms): 8 to 30 s each on 16 vCPUs (AMD EPYC, Intel Xeon).", "melt, quench and vibrations of the glass with PET-MAD, 6 runs (108 atoms): 2,791 to 3,076 s each on 4 vCPUs (AMD EPYC).", "r²SCAN relaxation of the glass in our DFT code, 6 runs (108 atoms): 156 to 1,293 s each on 16 vCPUs (AMD EPYC, Intel Xeon).", "levels of the glass in our DFT code, once with HSE06 and twice with dielectric-dependent PBE0, 6 runs (108 atoms): 213 to 535 s each on 16 vCPUs (AMD EPYC, Intel Xeon).", "melt and quench of the film with PET-MAD, 16 runs (129 atoms): 1,445 to 2,740 s each on 4 vCPUs (AMD EPYC, Intel Xeon).", "relaxation of the sheet on the film with PET-MAD and D3, 16 runs (165 atoms): 342 to 574 s each on 4 vCPUs (AMD EPYC).", "r²SCAN+rVV10 relaxation of the stack in our DFT code, 16 runs (165 atoms): 87 to 425 s each on 16 vCPUs (AMD EPYC, Intel Xeon)."]}